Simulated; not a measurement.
{"formula": "Mo3Al", "space_group": "Pm-3n", "property": "Bader charges", "method": {"name": "r²SCAN, with Bader's analysis of the density", "program": "our DFT code", "known_error": "In our tests on over 100 crystals, our DFT code's and VASP's mean charges of an element differed by 0.01 e in the median, and by about 0.3 e at most, in perchlorates, where our DFT code's match a calculation with all the electrons."}, "notes": ["A Bader charge is not an oxidation state: in a salt it's usually smaller, and in an alloy it also counts how the atoms share the space.", "Our own script averages the atoms' charges, and gives any maximum of the density on a bond between two like atoms of a non-metal or metalloid to those atoms.", "Electrons between the atoms, as in an electride, count as an atom's unless the density has a maximum there."], "values": {"mean_charges_e": {"Mo": -0.36, "Al": 1.09}, "mean_basin_volumes_Å3": {"Mo": 17.3, "Al": 8.7}}, "structure": {"cell": {"a": 4.946}, "sites": [["Mo", "6c", 0.25, 0, 0.5], ["Al", "2a", 0, 0, 0]], "relaxed_in": "r²SCAN", "starting_structure": "a calculated one from the Materials Project"}, "ground_state": {"method": "r²SCAN", "program": "our DFT code", "energy_above_hull_meV_per_atom": 0, "magnetic_order": "none"}, "run_times": {"this_property": ["Our DFT code, r²SCAN single point with Bader charges (8 atoms, 686 k-points): 10 s on 4 vCPUs (AMD EPYC)."]}}